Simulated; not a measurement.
{"formula": "Rb2TcIBr5", "space_group": "I4mm", "property": "band gap", "method": {"name": "HSE06, without phonons or spin–orbit coupling", "program": "dft", "known_error": "In our one test on a magnet of a 4d or 5d metal HSE06's gap was about 2 eV wider than the measured one, and in 44 magnetic insulators of 3d metals it missed by 0.7 eV on average."}, "notes": ["Whether the gap is direct is judged in the zone of the magnetic cell, which is twice as large as the crystal's primitive cell and folds its bands.", "Spin–orbit coupling, which is left out, may change this gap.", "The remaining notes are on the crystal's structure and ground state.", "r²SCAN+rVV10 can choose the wrong magnetic order, or give one to a crystal that really has none."], "structure": {"cell": {"a": 7.469, "c": 10.618}, "sites": [["Rb", "4b", 0, 0.5, 0], ["Tc", "2a", 0, 0, 0.2485], ["I", "2a", 0, 0, 0.5042], ["Br", "2a", 0, 0, 0.0092], ["Br", "8c", 0.2385, 0.2385, 0.2506]], "relaxed_in": "r²SCAN+rVV10", "starting_structure": "a calculated one from the Alexandria database"}, "values": {"band_gap_eV": 2.29, "gap_type": "direct", "least_direct_gap_eV": 2.29, "band_gap_with_spin_orbit_eV": null}, "ground_state": {"method": "r²SCAN+rVV10", "program": "dft", "energy_above_hull_meV_per_atom": 8, "band_gap_eV": 1.53, "band_gap_with_spin_orbit_eV": 1.33, "magnetic_order": "antiferromagnetic"}, "notes_on_the_results": {"notes": ["HSE06 with spin–orbit coupling isn't set up here for magnets. The change that the coupling makes in r²SCAN+rVV10 would leave a gap of 2.09 eV, but what it does to this partly filled shell there needn't hold in HSE06."]}, "run_times": {"this_property": ["HSE06 single point with band energies (18 atoms, 18 k-points, bands at 5 k-points, spin-polarised): 43 s on 16 vCPUs (AMD EPYC)."]}}